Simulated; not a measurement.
{"material": "GaN with Sr on 25% of the cation sites and Sn on 25% of the cation sites, stress-free", "wanted": "its permittivity, stiffness and piezoelectric constants", "series": ["GaN with 12 X on cation sites and 12 Sn on cation sites, in a cell of 48 formula units, stress-free: the element X changes", "GaN with 12 Sr on cation sites and 12 X on cation sites, in a cell of 48 formula units, stress-free: the element X changes", "GaN with n Sr on cation sites and n Sn on cation sites, in a cell of 48 formula units, stress-free: the number n changes"], "method": "Plane-wave PAW DFT in our DFT code, at 0 K, in a neutral periodic cell of 48 formula units, Ga24Sr12Sn12N48, with a smooth cutoff centred at 570 eV (510 in HSE06). Structures were searched with the learned potential PET-MAD, and relaxed on the forces of r²SCAN+rVV10. The cations are in one fixed quasi-random arrangement. The cell's a and c are relaxed, and it keeps its hexagonal shape. Values in r²SCAN, PBEsol, LDA and HSE06 are each relaxed again in that functional, on its own lattice. Gaps are between the last filled and the first empty level on four k-points that include Γ, after a search for lower electronic states. Optical permittivities and Born charges are by perturbation theory, on k-points that our DFT code refines. The ions' harmonic response, the stiffness and the Berry phases are by finite differences on a shifted 2×2×2 k-mesh, and in HSE06 on those four points.", "definitions": "Permittivities are relative and at fixed strain, stiffnesses are at fixed field, and piezoelectric constants are the proper ones. All are those of one domain, with no part from moving walls, hopping defects or a change of phase. Axis 3 is c, from a cation to the anion that it bonds along c, and the tensors are averaged about it. d33f = e33/C33 and e31f = e31 − e33·C13/C33 are a clamped film's, kt² = e33²/(e33² + ε₀·ε33·C33), and the sound speed is the longitudinal one at open circuit. The effective polar frequency is that at which one vibration with all the Born charges' strength would give the ions' part of the permittivity. The shifts are means along axis 3, for a field or a strain along it, and linearity is tested only there. Coordinations are Hoppe's effective ones.", "known_errors": ["Mean errors of r²SCAN+rVV10 against measurements at room temperature, with marks that were set beforehand: undoped wurtzites' stiffness, 5% on 15 values (mark 10%); undoped wurtzites' piezoelectric constants, 17% on 6 values (mark 20%); undoped wurtzites' static permittivity, 8% on 5 values (mark 15%); d33 in wurtzite alloys other than AlScN, 57% on 4 values (mark 30%), which misses; their gain in d33, 37% on 6 changes with doping (mark 50%); wurtzites' optical permittivity, 12% on 11 values (mark 10%) and 37% on 5 changes with doping (mark 50%), which misses.", "For GaN alone, the sizes were off by these amounts: static permittivity +0 to +1% (2 values); stiffness −2 to +5% (5 values); optical permittivity +1% (1 value).", "Most alloys' measured values are films' or resonators', and laboratories differ by up to about half, so that error may not all be the method's. Strained films, GaN's piezoelectric constants and hosts other than AlN, GaN and ZnO weren't checked against measurements.", "Against denser k-meshes, in three alloys, the semilocal permittivities, stiffnesses and e33 moved by 0.2% at most, and the shears' e by under 2%.", "In 8 polar cells VASP, along our DFT code's patterns of shifts, differed on average by 12.6% in the ions' part of ε33, 1.2% in e33 and 0.3% in C33.", "In 12 nitride alloys, the standard deviation between two or three quasi-random arrangements was 0 to 8% in e33, 1 to 12% in d33f and 0 to 5% in ε33."], "phases": {"wurtzite": {"static_permittivity_33": {"HSE06": 13.92}, "static_permittivity_11": {"HSE06": 12.42}, "optical_permittivity_33": {"HSE06": 5.99}, "optical_permittivity_11": {"HSE06": 5.88}, "e33_C_per_m2": {"HSE06": 1.04}, "e31_C_per_m2": {"HSE06": -0.39}, "e15_C_per_m2": {"HSE06": -0.27}, "d33_pm_per_V": {"HSE06": 8.5}, "d31_pm_per_V": {"HSE06": -3.8}, "d15_pm_per_V": {"HSE06": -4.9}, "d33f_pm_per_V": {"HSE06": 5.21}, "e31f_C_per_m2": {"HSE06": -0.84}, "thickness_coupling_kt2_percent": {"HSE06": 4.2}, "C33_GPa": {"HSE06": 199}, "C11_GPa": {"HSE06": 198}, "C12_GPa": {"HSE06": 100}, "C13_GPa": {"HSE06": 86}, "C44_GPa": {"HSE06": 55}, "sound_speed_along_c_km_per_s": {"HSE06": 5.98}, "gap_eV": {"r²SCAN+rVV10": 0.04, "r²SCAN": 0.06, "PBEsol": 0.04, "LDA": 0.04, "HSE06": 0.7}, "lattice_constants_A": {"r²SCAN+rVV10": [3.466, 5.503], "r²SCAN": [3.476, 5.522], "PBEsol": [3.467, 5.51], "LDA": [3.434, 5.455], "HSE06": [3.47, 5.512]}, "no_value": {"r²SCAN+rVV10": "Its gap is under 0.3 eV, so no response was calculated.", "r²SCAN": "Its gap is under 0.3 eV, so no response was calculated.", "PBEsol": "Its gap is under 0.3 eV, so no response was calculated.", "LDA": "Its gap is under 0.3 eV, so no response was calculated."}, "what_explains_them_in_r²SCAN+rVV10": {"c_over_a": 1.588, "mean_u": 0.3844, "least_and_most_buckling_of_a_column_A": [0.18, 0.93], "volume_per_cation_site_A3": 28.62, "density_g_per_cm3": 5.829, "by_element": {"Ga": {"coordination": 3.8, "bond_A": 1.971, "bader_charge_e": 1.62}, "Sr": {"coordination": 4.1, "bond_A": 2.449, "bader_charge_e": 1.45}, "Sn": {"coordination": 3.8, "bond_A": 2.074, "bader_charge_e": 1.94}, "N": {"coordination": 3.1, "bond_A": 2.016, "bader_charge_e": -1.66}}, "largest_shear_stress_that_the_held_shape_leaves_GPa": 2.0}}}, "changes": {"from": "GaN, stress-free", "the wurtzite phase's static permittivity along c": {"HSE06": 3.64, "methods_agree_on_the_sign": "only one method"}, "the wurtzite phase's e33, in C/m²": {"HSE06": 0.27, "methods_agree_on_the_sign": "only one method"}, "the wurtzite phase's d33 with its plane clamped, in pm/V": {"HSE06": 3.29, "methods_agree_on_the_sign": "only one method"}, "the wurtzite phase's thickness coupling kt², in %": {"HSE06": 2.6, "methods_agree_on_the_sign": "only one method"}, "the wurtzite phase's C33, in GPa": {"HSE06": -202, "methods_agree_on_the_sign": "only one method"}}, "r²SCAN+rVV10_structure_of_the_wurtzite_phase": {"cell_A": [[10.397, 0.0, 0.0], [0.0, 12.005, 0.0], [0.0, 0.0, 11.006]], "fractional_positions": {"Ga": "0.0049 0.9988 0.9956; 0.1696 0.2425 0.9914; 0.9897 0.0137 0.4982; 0.1426 0.2589 0.5058; 0.9812 0.1774 0.7450; 0.1414 0.4074 0.7395; 0.9838 0.6595 0.2613; 0.9871 0.4987 0.5131; 0.9921 0.6545 0.7394; 0.3380 0.1777 0.2583; 0.5094 0.4196 0.2664; 0.5041 0.2550 0.4977; 0.5120 0.9298 0.2694; 0.5218 0.9094 0.7541; 0.8289 0.2585 0.9782; 0.6776 0.9993 0.5026; 0.8363 0.2473 0.5098; 0.6690 0.1684 0.7346; 0.8296 0.4173 0.7412; 0.6701 0.4964 0.9989; 0.8263 0.9143 0.2676; 0.6766 0.4979 0.5090; 0.8338 0.7494 0.5016; 0.6830 0.6602 0.7458", "Sr": "0.9893 0.1628 0.2250; 0.1553 0.4060 0.2494; 0.1577 0.9257 0.2333; 0.1432 0.9186 0.7601; 0.3694 0.0082 0.9960; 0.3432 0.0122 0.4931; 0.3238 0.1649 0.7265; 0.5129 0.4072 0.7507; 0.3197 0.4789 0.0137; 0.3319 0.6689 0.7512; 0.7230 0.0112 0.0044; 0.8397 0.7548 0.0008", "Sn": "0.9898 0.4922 0.9851; 0.1622 0.7470 0.0111; 0.1416 0.7551 0.5017; 0.5115 0.2582 0.0076; 0.5138 0.7450 0.9963; 0.3373 0.6654 0.2562; 0.3218 0.4797 0.5007; 0.5147 0.7531 0.5139; 0.6632 0.1649 0.2589; 0.8194 0.4179 0.2514; 0.6679 0.6688 0.2618; 0.8380 0.9207 0.7266", "N": "0.9421 0.9798 0.1582; 0.1954 0.2266 0.1629; 0.9904 0.1746 0.4458; 0.1373 0.4205 0.4615; 0.9725 0.0330 0.6674; 0.1209 0.2599 0.6794; 0.9940 0.1661 0.9381; 0.1305 0.3917 0.9225; 0.9623 0.5151 0.1755; 0.1518 0.7121 0.2013; 0.9817 0.6545 0.4403; 0.1356 0.9184 0.4577; 0.9848 0.4970 0.6915; 0.1319 0.7319 0.6793; 0.0250 0.6496 0.9194; 0.1654 0.9143 0.9931; 0.3699 0.0197 0.2367; 0.5039 0.2604 0.2072; 0.3239 0.2221 0.4352; 0.5185 0.4199 0.4495; 0.3600 0.9619 0.7190; 0.5250 0.2285 0.6607; 0.3428 0.2086 0.9340; 0.5235 0.4191 0.9707; 0.3571 0.5005 0.2419; 0.5052 0.7601 0.1997; 0.3325 0.6745 0.4528; 0.5390 0.9048 0.4404; 0.3034 0.4743 0.6858; 0.5424 0.7514 0.6942; 0.3365 0.6774 0.9794; 0.5580 0.8930 0.9286; 0.6693 0.9969 0.2223; 0.7969 0.2675 0.1624; 0.6750 0.1666 0.4460; 0.8301 0.4134 0.4436; 0.6694 0.0037 0.6832; 0.8239 0.2591 0.6890; 0.6716 0.1918 0.9156; 0.8220 0.4174 0.9280; 0.6584 0.5059 0.1941; 0.8324 0.7524 0.2265; 0.6734 0.6580 0.4496; 0.8348 0.9151 0.4501; 0.6977 0.5136 0.6781; 0.8370 0.7442 0.6834; 0.6572 0.6412 0.9273; 0.8952 0.9154 0.8966"}}, "run_times": ["one phase's search with PET-MAD, and its r²SCAN+rVV10 relaxations in our DFT code, 2 runs (96 atoms): 239 to 377 s each on 8 vCPUs (Intel Xeon).", "r²SCAN+rVV10 relaxations and responses to fields and strains, for 1 phase, in our DFT code (96 atoms): 830 s on 16 vCPUs (Intel Xeon).", "the phases relaxed again in r²SCAN, in our DFT code, with steps from PET-MAD (96 atoms): 308 s on 8 vCPUs (Intel Xeon).", "r²SCAN relaxations and responses to fields and strains, for 1 phase, in our DFT code (96 atoms): 113 s on 16 vCPUs (AMD EPYC).", "the phases relaxed again in PBEsol, in our DFT code, with steps from PET-MAD (96 atoms): 61 s on 8 vCPUs (AMD EPYC).", "PBEsol relaxations and responses to fields and strains, for 1 phase, in our DFT code (96 atoms): 103 s on 16 vCPUs (Intel Xeon).", "the phases relaxed again in LDA, in our DFT code, with steps from PET-MAD (96 atoms): 177 s on 8 vCPUs (Intel Xeon).", "LDA relaxations and responses to fields and strains, for 1 phase, in our DFT code (96 atoms): 57 s on 16 vCPUs (AMD EPYC).", "HSE06 relaxations and responses to fields and strains, for 1 phase, in our DFT code (96 atoms): 15,010 s on 16 vCPUs (Intel Xeon)."]}